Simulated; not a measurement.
{"formula": "CaCo2As2", "space_group": "P4/nmm", "property": "relaxed structure and formation energy", "method": {"name": "r²SCAN", "program": "dft", "known_error": "On magnetic metals in our tests, it missed measured formation enthalpies by 0.08 eV per atom and volumes by 2% on average. Its competing phases and elements may have used any of our builds. Put on one zero, their energies agreed within 0.13 meV per atom in nine of ten, but about one magnetic run in fifty ended in another state."}, "notes": ["A learned potential took the relaxation's first steps, and DFT finished it. No distortion of lower symmetry was looked for, except any that an order of spins or orbitals brings, so the crystal may be unstable against one.", "The hull is built from a list of measured and predicted phases of these elements, in the same method. Most of those were relaxed by a learned potential and then loosely by DFT, which in a few left the potential's cell as it was.", "In our tests the cohesive energies of 22 transition metals missed by 0.4 eV per atom on average, and a compound carries its elements' errors in proportion.", "The states at the Fermi level are averaged over about 0.1 eV.", "A label such as Co1 counts that element's sites, in the structure's order.", "r²SCAN puts the magnetic metals Cr, Fe and Co too low in energy beside many of their compounds, so one that has been made can seem unstable, most of all where that element is among its competing phases. In our tests, the formation energies of CoSb, Co₂P, Zr₂Co, HfCo₂, FeGe, FeSi and Cr₃Si lay about 0.1 to 0.2 eV per atom above measured ones, but those of Pt's alloys with Cr or Fe (CrPt₃, FePt, FePt₃ and Fe₃Pt) lay about as far below.", "r²SCAN can give a metal moments that are too large, or that the real one lacks, and can choose the wrong order."], "caution": "Some of these results are doubtful; see the notes after them.", "values": {"formation_energy_eV_per_atom": -0.535, "energy_above_hull_meV_per_atom": 63, "cohesive_energy_eV_per_atom": 3.99, "band_gap_eV": 0.0, "states_at_fermi_level_per_eV_per_atom": 0.46, "unenhanced_sommerfeld_coefficient_mJ_per_K2_per_mol_of_atoms": 1.09, "density_g_per_cm3": 6.34, "volume_Å3_per_atom": 16.12, "magnetic_order": "antiferromagnetic", "kind_of_order_is_decided_in_this_method": true, "net_moment_μB_per_formula_unit": 0.0, "dimensions_of_bonding": 3, "is_polar": false, "nearest_neighbours_Å": {"Co–As": 2.32, "Ca–As": 3.1}, "neighbours": {"Ca": "8 As at 3.10 Å [1 more As at 3.82 Å]", "Co1": "4 As at 2.46 Å and 4 Co at 2.90 Å [CoAs₄ tetrahedron]", "Co2": "5 As (4 at 2.32 and 1 at 2.35 Å) [distorted CoAs₅ square pyramid]", "As1": "4 Co at 2.32 Å and 4 Ca at 3.10 Å", "As2": "5 Co (1 at 2.35 and 4 at 2.46 Å) and 4 Ca at 3.10 Å"}, "shortest_distances_of_other_pairs_Å": {"Ca–Co": 3.15}, "lowest_mixture_of_other_formulas": [{"formula": "CaAs", "space_group": "P-62m", "share_of_atoms": 0.4, "formation_energy_eV_per_atom": -1.288, "structure_is_from": "the Materials Project"}, {"formula": "CoAs2", "space_group": "P2_1/c", "share_of_atoms": 0.3, "formation_energy_eV_per_atom": -0.277, "structure_is_from": "the Materials Project"}, {"formula": "Co", "share_of_atoms": 0.3}], "energy_above_that_mixture_meV_per_atom": 63}, "structure": {"origin_choice": 2, "cell": {"a": 4.098, "c": 9.597}, "sites": [["Ca", "2c", 0.25, 0.25, 0.257], ["Co", "2a", 0.75, 0.25, 0], ["Co", "2c", 0.25, 0.25, 0.6136], ["As", "2b", 0.75, 0.25, 0.5], ["As", "2c", 0.25, 0.25, 0.8587]], "relaxed_in": "r²SCAN", "before_relaxation": {"source": "a calculated one from the Open Quantum Materials Database", "space_group": "P4/nmm", "origin_choice": 2, "cell": {"a": 4.109, "c": 9.459}, "sites": [["Ca", "2c", 0.25, 0.25, 0.2513], ["Co", "2a", 0.75, 0.25, 0], ["Co", "2c", 0.25, 0.25, 0.6197], ["As", "2b", 0.75, 0.25, 0.5], ["As", "2c", 0.25, 0.25, 0.8694]]}}, "notes_on_the_results": {"notes": ["Through its 8 As, Ca shares faces with 4 Ca and 5 Co, edges with 4 Ca and 4 Co, and corners with 4 Ca and 12 Co. Through its 4 As, Co1 shares edges with 4 Ca and 4 Co, and corners with 8 Ca and 8 Co (Co–As–Co 113 to 123°). Through its 5 As, Co2 shares faces with 5 Ca, edges with 4 Co, and corners with 4 Ca and 8 Co (Co–As–Co 123 to 124°).", "The formation energy is relative to fcc Ca, ferromagnetic fcc Co (lower in r²SCAN than its usual form) and black As (not its usual form).", "Another structure of this formula, one from the Materials Project in space group I4/mmm, lies 62 meV per atom below the crystal. That structure has a formation energy of −0.597 eV per atom and 16.2 Å³ per atom, and is listed with 5 atoms in its primitive cell. On its own mesh of k-points, that structure's gap is zero in r²SCAN (a full calculation may find another magnetic order, and a gap that differs by about 1 eV). The Materials Project or the COD lists a sample in that space group.", "In its magnetic order, a distortion strains the crystal by up to 0.4%, which is averaged out in the structure that is given."]}, "run_times": {"relaxation_and_ground_state": ["The learned potential PET-OMat, first guess at the structure, which DFT may not use (10 atoms): 8 s on 4 vCPUs (Intel Xeon).", "r²SCAN single point, 14 runs: from 7 s (10 atoms, 196 k-points, light settings) to 65 s (10 atoms, 196 k-points, spin-polarised, light settings) on 4 vCPUs, summing to 6.2 min.", "r²SCAN single point, 14 runs (spin-polarised): from 8 s (10 atoms, 576 k-points) to 45 s (20 atoms, 288 k-points) on 16 vCPUs, summing to 4.7 min.", "r²SCAN relaxation, 6 runs (spin-polarised): from 9 s (10 atoms, 256 k-points, 5 steps) to 61 s (20 atoms, 128 k-points, 8 steps) on 16 vCPUs (AMD EPYC), summing to 3.4 min.", "r²SCAN single point with band energies (20 atoms, 288 k-points, bands at 143 k-points, spin-polarised): 1.7 min on 16 vCPUs (Intel Xeon).", "Together these used 3.0 vCPU-hours."]}}